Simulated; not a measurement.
{"formula": "CaSc2O4", "space_group": "Cmcm", "property": "point defect", "of": {"defect": "N on O's site", "site": ["O", "4a", 0, 0, 0]}, "method": {"name": "HSE06 supercell at one k-point, with the atoms held where r²SCAN left them after a search in PBEsol, and corrected for its size", "program": "VASP 6.6.1, with our DFT code for the band gap and the permittivities, and pydefect 0.10.1 for the correction"}, "notes": ["Only the nearest neighbours are listed, so longer bonds may be left out.", "The remaining notes are on the crystal's structure and ground state.", "The gap in r²SCAN is typically 20 to 30% too narrow, by our tests."], "caution": "Some of these results are doubtful; see the notes after them.", "structure": {"cell": {"a": 3.111, "b": 10.277, "c": 10.363}, "sites": [["Ca", "4c", 0, 0.1121, 0.25], ["Sc", "8f", 0, 0.3663, 0.0724], ["O", "4a", 0, 0, 0], ["O", "4c", 0, 0.4505, 0.25], ["O", "8f", 0, 0.2657, 0.61]], "relaxed_in": "r²SCAN", "starting_structure": "a calculated one from the Alexandria database"}, "values": {"host_band_gap_eV": 4.49, "stable_charges": [0, -1], "further_charges_may_be_stable": true, "transition_levels": [{"charges": "0/-1", "above_valence_band_eV": 1.83, "below_conduction_band_eV": 2.66}]}, "ground_state": {"method": "r²SCAN", "program": "our DFT code", "energy_above_hull_meV_per_atom": 16, "magnetic_order": "none"}, "notes_on_the_results": {"notes": ["Charges from +1 to −1 were calculated, in a supercell of 98 atoms whose images lie 10.3 Å apart. There, at one mean-value k-point, away from Γ, VASP relaxed ten defect structures with PBEsol, and then, with r²SCAN, the best at each charge that the defect held. A relaxation stops, often at its first step in the second functional, once it is predicted to gain under 4 meV more in the first or 8 meV in the second, and that gain is counted. One that runs out of steps may have up to 50 meV left. The size correction (after Kumagai and Oba) uses a static permittivity of 18 to 23 by axis. Of three sites it is on the one that is lowest at a charge of −1, by 0.54 and 1.05 eV in PBEsol. Its other charges were started only there, and on another site its levels may differ.", "VASP then ran HSE06 on three of the defect's structures and on the perfect cell, with the atoms held. Those are the states that were stable in r²SCAN or might become so, and the hybrid hasn't tested any other charge. The valence-band top is the perfect cell's highest level, moved by r²SCAN's step from its k-point to the true top, and the gap of 4.5 eV is HSE06's by our DFT code.", "The study in r²SCAN has these doubts. At a charge of +1, but for the move of the valence-band top to HSE06's, holes are bound hardly more deeply than in the perfect crystal, if at all, and may lie on the host. So that charge isn't counted. Whether a charge more positive than 0 is stable isn't known, since that turns on an energy that this method can't give. The hybrid ran only on its structures, so a level beside a charge of +1 isn't settled here either.", "As the Fermi level rises through the gap, the defect's charge goes from 0 to −1. (0/−1) lies 1.83 eV above the valence-band top and 2.66 eV below the conduction-band bottom. No positive state was found to be stable in the gap (though the crossing (+1/0) lies only 0.31 eV inside the valence band).", "Counting from the valence-band top, the study from r²SCAN's energies, in the same gap, has (+1/0) at 0.21 eV; (0/−1) at 1.80 eV. Not all of that study's levels are settled.", "At a charge of −1, it has 4 Sc at 2.16 Å, where O had 4 Sc at 2.21 Å. At a charge of 0, with one unpaired electron and 75% of the atoms' spin on one N, it has 4 Sc at 2.25 Å, where O had 4 Sc at 2.21 Å.", "HSE06 often makes so wide a gap too narrow, by a few tenths of an eV or, in the widest, by over 2 eV, so levels may lie further from one edge or both than is given, and one just inside the true gap may be missed.", "The remaining notes are on the crystal's structure and ground state.", "The crystal lies 16 meV per atom above another structure of this formula, a measured one (COD 1528585) in space group Pnma."], "on_the_method": {"known_error": "Only two deep acceptors' levels were checked, which were 0.06 and 0.13 eV deeper than measured."}}, "run_times": {"this_property": ["Our DFT code, r²SCAN single point (14 atoms, 80 k-points): 13 s on 4 vCPUs (AMD EPYC).", "Our DFT code, HSE06 single point (14 atoms, 48 k-points): 42 s on 16 vCPUs (AMD EPYC).", "Our DFT code, r²SCAN single point with band energies (14 atoms, 108 k-points, bands at 4 k-points): 12 s on 4 vCPUs (AMD EPYC).", "Our DFT code, r²SCAN DFPT Γ-point phonons, permittivity and Born charges with their ground state (14 atoms, 80 k-points, further k-points of its own for the field's response): 26 s on 16 vCPUs (AMD EPYC).", "pydefect, finite-size charge corrections, 12 runs: 2 to 3 s each on 4 vCPUs (AMD EPYC), summing to 30 s.", "Its runs, timed or not, include those on the perfect crystal, and the semilocal search for the defect's structures."]}}